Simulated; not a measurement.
{"material": "amorphous Ta₀.₈Zr₀.₂O₂.₄ on InAs", "family": "amorphous insulators on silicon, germanium and other cubic channels", "design": {"channel": "InAs", "host": "Ta", "guest": "Zr", "share": 0.2, "nitrogen": 0}, "what": "one cell of amorphous Ta₀.₈Zr₀.₂O₂.₄", "formula": "Ta24Zr6O72", "method": "Quenched from the melt with the learned potential PET-MAD, which also gave the vibrations, and relaxed with its cell in r²SCAN (our DFT code). The gap with vibrations is from one snapshot, so its difference from the gap at rest is noisy. A gap is at Γ. It passes over one filled level for every 20 anions, and up to as many empty ones that are spread over fewer than ten atoms. The optical permittivity is from r²SCAN in VASP.", "check_against_measurements": {"summary": "This method failed its check, against internal photoemission from one group on 12 channels and photoemission from seven groups on silicon. Between channels, a change in the insulator's conduction edge over the channel's valence edge was 0.68 eV off (root mean square), where 0.5 was allowed and predicting no change gives 0.70. A change of insulator was 0.69 eV off for electrons, against 0.64, and 0.87 for holes, against 0.92. Without silica, both were about twice as far off as predicting no change. Against internal photoemission, the conduction edges of insulators other than silica lay 0.5 eV too low on silicon, on average, and 0.5 eV too high on germanium. Barriers for holes were 0.7 eV too high on average, and Al₂O₃'s and HfO₂'s on silicon 0.9 to 2.3 eV too high. Nine of the alloy channels weren't compared, SiGe among them. The channel's gap, which the barrier for electrons subtracts, is unchecked, as are the density, the permittivity and the bonds.", "properties": {}}, "caveats": ["By our own rule, a cell is partly crystallised if its cations' strongest Bragg peak is over half a perfect crystal's. Glassy ones have 0.15 to 0.4 of it, and some lie between.", "The hybrid's gaps of these glasses can miss those of real films by about 2 eV either way. Silica's is 9.9 eV against a measured 8.9 (Afanas'ev and Stesmans, 2000)."], "quench_ps": 13.8, "partly_crystallised": false, "density_g_cm3": 6.922, "optical_permittivity_zz": 4.192, "gap_ev": {"r2scan": 3.984, "hse06": 5.076, "dielectric_dependent_pbe0": 5.737, "dielectric_dependent_pbe0_with_vibrations": 5.614}, "cations": {"Ta": {"anions_around": 5.875, "median_bond_angstrom": 1.981}, "Zr": {"anions_around": 6.0, "median_bond_angstrom": 2.11}}, "largest_force_left_ev_angstrom": 0.035, "structure_from_learned_potential": {"lattice_angstrom": [[11.316, 0.0, 0.0], [0.0, 11.316, 0.0], [0.0, 0.0, 11.316]], "sites_fractional": [["O", 0.2914, 0.726, 0.7104], ["Ta", 0.0612, 0.7556, 0.4147], ["Ta", 0.2807, 0.3279, 0.8371], ["O", 0.4528, 0.1242, 0.0271], ["Ta", 0.8881, 0.9797, 0.4039], ["O", 0.9776, 0.4211, 0.5809], ["O", 0.3325, 0.1647, 0.8427], ["Ta", 0.9099, 0.2511, 0.5037], ["O", 0.7997, 0.9633, 0.2368], ["O", 0.985, 0.8698, 0.2943], ["Ta", 0.233, 0.5324, 0.267], ["O", 0.142, 0.4769, 0.3857], ["O", 0.9421, 0.3547, 0.3715], ["O", 0.5103, 0.2359, 0.5486], ["O", 0.3587, 0.5727, 0.3706], ["Ta", 0.4623, 0.7047, 0.2886], ["O", 0.3064, 0.2988, 0.4608], ["O", 0.6133, 0.555, 0.8428], ["Ta", 0.767, 0.8095, 0.8373], ["O", 0.3085, 0.0627, 0.5539], ["O", 0.7481, 0.3838, 0.2579], ["Ta", 0.3671, 0.2442, 0.1423], ["O", 0.508, 0.5247, 0.5588], ["O", 0.3622, 0.1584, 0.2842], ["O", 0.2133, 0.2701, 0.6912], ["O", 0.6189, 0.0672, 0.1665], ["O", 0.9986, 0.8913, 0.5007], ["O", 0.1627, 0.0336, 0.9016], ["O", 0.5091, 0.7058, 0.6747], ["O", 0.0225, 0.769, 0.0707], ["Ta", 0.8506, 0.5894, 0.0647], ["O", 0.3633, 0.352, 0.9909], ["Zr", 0.6401, 0.1805, 0.0235], ["O", 0.7596, 0.7012, 0.6956], ["O", 0.1681, 0.5435, 0.0939], ["O", 0.5453, 0.8416, 0.2348], ["O", 0.2419, 0.1389, 0.0798], ["Zr", 0.1662, 0.3705, 0.534], ["O", 0.0328, 0.2698, 0.1198], ["Ta", 0.8968, 0.8756, 0.1285], ["O", 0.8329, 0.9382, 0.7513], ["O", 0.622, 0.3897, 0.6871], ["O", 0.7133, 0.5124, 0.0816], ["O", 0.5269, 0.0511, 0.3994], ["O", 0.4446, 0.766, 0.4388], ["Zr", 0.3636, 0.6515, 0.5548], ["Ta", 0.902, 0.0894, 0.739], ["O", 0.811, 0.8954, 0.9876], ["O", 0.5345, 0.2923, 0.1537], ["Ta", 0.3335, 0.0132, 0.9672], ["Ta", 0.8928, 0.5569, 0.6186], ["O", 0.7358, 0.9278, 0.4335], ["Ta", 0.0733, 0.1256, 0.0102], ["O", 0.9464, 0.4622, 0.1545], ["O", 0.2385, 0.8957, 0.0748], ["Ta", 0.1855, 0.7429, 0.0821], ["O", 0.7362, 0.5335, 0.5445], ["O", 0.204, 0.7349, 0.4893], ["Zr", 0.2295, 0.0789, 0.7143], ["O", 0.5904, 0.6027, 0.2864], ["O", 0.0726, 0.2212, 0.5155], ["O", 0.1298, 0.6852, 0.2632], ["O", 0.0193, 0.6404, 0.7156], ["O", 0.3331, 0.687, 0.1775], ["Zr", 0.4314, 0.7897, 0.8291], ["Ta", 0.627, 0.9723, 0.2948], ["O", 0.7222, 0.162, 0.8613], ["O", 0.9561, 0.4942, 0.9432], ["Ta", 0.6008, 0.4458, 0.2128], ["O", 0.6098, 0.8311, 0.8415], ["Ta", 0.598, 0.3718, 0.5129], ["Ta", 0.6291, 0.5841, 0.6788], ["O", 0.8236, 0.6772, 0.9251], ["Ta", 0.073, 0.4224, 0.0257], ["Ta", 0.1719, 0.6187, 0.7699], ["Ta", 0.4843, 0.4854, 0.9347], ["O", 0.8242, 0.4841, 0.7533], ["O", 0.8753, 0.083, 0.551], ["O", 0.9526, 0.136, 0.8937], ["O", 0.9552, 0.6493, 0.4794], ["Ta", 0.8891, 0.299, 0.2238], ["O", 0.8284, 0.7176, 0.1675], ["O", 0.4104, 0.6339, 0.913], ["Zr", 0.7348, 0.3363, 0.8052], ["O", 0.2845, 0.3787, 0.2083], ["O", 0.4034, 0.4275, 0.7884], ["O", 0.177, 0.4772, 0.8631], ["O", 0.8623, 0.2493, 0.6884], ["Ta", 0.3963, 0.157, 0.452], ["O", 0.535, 0.3917, 0.36], ["O", 0.4376, 0.8868, 0.9816], ["O", 0.2299, 0.5244, 0.63], ["O", 0.7406, 0.2978, 0.4868], ["O", 0.0558, 0.0538, 0.6988], ["O", 0.3367, 0.9486, 0.7967], ["O", 0.8965, 0.1475, 0.3421], ["O", 0.0011, 0.0135, 0.1044], ["O", 0.6091, 0.3463, 0.9391], ["O", 0.1875, 0.7097, 0.9167], ["O", 0.7922, 0.223, 0.105], ["O", 0.1333, 0.286, 0.9336], ["O", 0.4882, 0.5121, 0.0996]]}, "structure_after_r2scan": {"lattice_angstrom": [[11.465, -0.0, 0.118], [-0.0, 11.115, 0.03], [0.118, 0.03, 11.376]], "sites_fractional": [["O", 0.2933, 0.7273, 0.7108], ["Ta", 0.0619, 0.7548, 0.4164], ["Ta", 0.2841, 0.3308, 0.8362], ["O", 0.4504, 0.123, 0.0288], ["Ta", 0.8879, 0.9788, 0.3994], ["O", 0.9743, 0.4213, 0.5803], ["O", 0.3365, 0.1653, 0.843], ["Ta", 0.911, 0.2555, 0.5017], ["O", 0.7997, 0.9694, 0.2339], ["O", 0.9743, 0.8613, 0.2933], ["Ta", 0.2325, 0.5326, 0.2695], ["O", 0.1407, 0.4774, 0.3894], ["O", 0.9396, 0.3591, 0.3683], ["O", 0.5102, 0.2368, 0.5545], ["O", 0.3577, 0.5694, 0.3696], ["Ta", 0.4593, 0.7018, 0.2849], ["O", 0.3082, 0.3014, 0.4644], ["O", 0.6057, 0.5658, 0.8395], ["Ta", 0.7642, 0.8112, 0.8403], ["O", 0.3165, 0.0613, 0.553], ["O", 0.746, 0.3834, 0.2635], ["Ta", 0.3634, 0.2407, 0.1424], ["O", 0.5104, 0.5276, 0.5553], ["O", 0.3641, 0.1566, 0.2857], ["O", 0.2141, 0.2688, 0.6944], ["O", 0.6158, 0.0655, 0.1678], ["O", 0.0067, 0.898, 0.4934], ["O", 0.1663, 0.033, 0.8984], ["O", 0.5088, 0.7135, 0.6684], ["O", 0.0184, 0.7621, 0.0734], ["Ta", 0.8484, 0.5891, 0.0644], ["O", 0.3617, 0.3558, 0.9916], ["Zr", 0.6383, 0.1819, 0.0269], ["O", 0.7607, 0.7012, 0.6978], ["O", 0.1686, 0.5421, 0.0962], ["O", 0.5491, 0.8381, 0.2354], ["O", 0.239, 0.1392, 0.08], ["Zr", 0.1671, 0.3712, 0.537], ["O", 0.0272, 0.2681, 0.1149], ["Ta", 0.8949, 0.8753, 0.1272], ["O", 0.8421, 0.933, 0.7498], ["O", 0.6224, 0.394, 0.6873], ["O", 0.7154, 0.5051, 0.0835], ["O", 0.533, 0.0544, 0.4], ["O", 0.4381, 0.7688, 0.4329], ["Zr", 0.3639, 0.6549, 0.5535], ["Ta", 0.9163, 0.0815, 0.7283], ["O", 0.8112, 0.896, 0.9873], ["O", 0.5299, 0.2941, 0.1522], ["Ta", 0.3328, 0.013, 0.9676], ["Ta", 0.8913, 0.5593, 0.6263], ["O", 0.7383, 0.9241, 0.432], ["Ta", 0.0717, 0.1254, 0.0031], ["O", 0.9445, 0.463, 0.1532], ["O", 0.2335, 0.8971, 0.0751], ["Ta", 0.1816, 0.7413, 0.0824], ["O", 0.7399, 0.5354, 0.5495], ["O", 0.2023, 0.7319, 0.4902], ["Zr", 0.2379, 0.0769, 0.7142], ["O", 0.587, 0.5985, 0.2911], ["O", 0.0715, 0.223, 0.5143], ["O", 0.1296, 0.6863, 0.264], ["O", 0.0193, 0.6423, 0.7179], ["O", 0.3297, 0.6881, 0.1776], ["Zr", 0.4343, 0.7887, 0.8292], ["Ta", 0.6297, 0.9699, 0.2956], ["O", 0.7153, 0.1586, 0.8685], ["O", 0.9623, 0.504, 0.9439], ["Ta", 0.6007, 0.4431, 0.214], ["O", 0.6094, 0.8371, 0.8414], ["Ta", 0.5994, 0.3724, 0.5141], ["Ta", 0.6261, 0.5894, 0.6768], ["O", 0.8137, 0.6744, 0.9252], ["Ta", 0.0728, 0.4246, 0.0252], ["Ta", 0.1706, 0.6228, 0.7696], ["Ta", 0.4832, 0.4859, 0.9374], ["O", 0.8274, 0.4774, 0.76], ["O", 0.8808, 0.0808, 0.5487], ["O", 0.9567, 0.1312, 0.8861], ["O", 0.9549, 0.6516, 0.4853], ["Ta", 0.8857, 0.2995, 0.223], ["O", 0.8183, 0.7186, 0.1646], ["O", 0.4027, 0.6334, 0.9153], ["Zr", 0.7327, 0.3289, 0.8008], ["O", 0.283, 0.3774, 0.2098], ["O", 0.407, 0.4282, 0.7874], ["O", 0.1804, 0.4802, 0.8641], ["O", 0.8643, 0.2432, 0.6893], ["Ta", 0.4017, 0.1604, 0.452], ["O", 0.5366, 0.3804, 0.3619], ["O", 0.4335, 0.8835, 0.9829], ["O", 0.2295, 0.5246, 0.6316], ["O", 0.7424, 0.297, 0.4924], ["O", 0.0684, 0.0439, 0.6922], ["O", 0.343, 0.9478, 0.7977], ["O", 0.8968, 0.149, 0.3405], ["O", 0.0024, 0.011, 0.101], ["O", 0.608, 0.3512, 0.9357], ["O", 0.1823, 0.7126, 0.917], ["O", 0.7888, 0.2259, 0.1058], ["O", 0.1344, 0.2869, 0.9333], ["O", 0.4935, 0.5187, 0.1005]]}, "run_times": ["r²SCAN and HSE06 on the channel's crystal in our DFT code (8 atoms): 52 s on 16 vCPUs (AMD EPYC).", "melt, quench and vibrations of the glass with PET-MAD, 6 runs (102 atoms): 1,715 to 2,335 s each on 4 vCPUs (AMD EPYC).", "r²SCAN relaxation of the glass in our DFT code, 6 runs (102 atoms): 155 to 706 s each on 16 vCPUs (AMD EPYC, Intel Xeon).", "levels of the glass in our DFT code, once with HSE06 and twice with dielectric-dependent PBE0, 6 runs (102 atoms): 249 to 494 s each on 16 vCPUs (AMD EPYC, Intel Xeon).", "melt and quench of the insulator on the channel with PET-MAD, 10 runs (253 atoms): 790 to 1,786 s each on 16 vCPUs (AMD EPYC, Intel Xeon).", "r²SCAN relaxation of the stack in our DFT code, 10 runs (253 atoms): 319 to 765 s each on 16 vCPUs (AMD EPYC, Intel Xeon)."]}